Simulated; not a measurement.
{"material": "amorphous SiO₂/largely crystalline HfO₂ with an oxide layer of 75% Ce and 25% Eu", "family": "dipole layers between amorphous silica and largely crystalline hafnia", "design": {"dopant": "Eu", "codopant": "Ce", "share": 75}, "added_cations_1e14_per_cm2": {"Ce": 5.44, "Eu": 1.81}, "method": "Learned potentials made this structure. NEP89 quenched the two films, and PET-MAD relaxed them, and then, with every mass set to 25 u, melted the middle of the stack at 5000 K, held it at 3200 K for 4.5 ps, cooled it to 1400 K in 9 ps and then to 100 K, and relaxed it. r²SCAN in VASP at 420 eV (PAW, Γ point, dipole correction) then relaxed it for up to 12 steps, towards 0.12 eV/Å. Atoms tagged 0 stayed where the potentials put them, and those tagged 2 moved as one body. A threshold shift is the vacuum step of a blank, which is the same stack with a layer of HfO₂, less this stack's. The learned potential is poor for open 4f shells, so it melted Y in place of Eu, and only the DFT relaxation tells the two apart. There Eu is trivalent, with its 4f electrons held in the core, so their levels are left out of the gap. Our DFT code has no PAW file of Eu, Gd or Yb with 4f in the core, so VASP calculated these cells. The undoped ones are our DFT code's.", "check_against_measurements": "This method missed its check: for six elements, differences between mean shifts were 0.32 V off, where 0.25 was allowed and predicting no change gives 0.44. That supports a large change's direction, and not its size. The other quantities are unchecked. No measured shift was compared for Ce. No measured shift was compared for Eu.", "limits": "There is no silicon channel, gate metal or fixed charge, and the layer was put at the interface by hand. The potentials have no explicit long-range electrostatics. PET-MAD's energies favour large dipoles more than r²SCAN's do, so it probably exaggerates differences between layers. The slab's free faces can set its gap. The melt's height is fixed by an assumed volume for each oxide, which the added thickness mostly repeats.", "note": "This is one small glass. Its step scatters from glass to glass by 0.6 to 1.2 V, depending on the layer, so only the mean of many is a prediction. A state's shares are of its weight inside VASP's PAW spheres, and another division would give other shares.", "zero_of_the_shifts": "The blank only adds HfO₂ to HfO₂, which should shift nothing, yet its vacuum step lies 0.26 ± 0.05 V from that of the stack with no layer, for an unknown cause. So the zero of these shifts is unsure by about that much, and those from the blank were mostly more negative than the measured ones.", "threshold_shift_of_all_cells_V": {"mean": -0.483, "standard_error": 0.062, "cells": 123, "mean_from_the_stack_with_no_layer": -0.203}, "r2SCAN": {"vacuum_step_hafnia_less_silica_eV": -0.767, "slab_gap_eV": 1.528, "highest_filled_state_shares": {"O": 0.91, "Si": 0.0, "Hf": 0.06, "Ce": 0.0, "Eu": 0.03}, "lowest_empty_state_shares": {"O": 0.01, "Si": 0.0, "Hf": 0.0, "Ce": 0.99, "Eu": 0.0}, "threshold_shift_V": -0.84, "largest_force_left_eV_per_angstrom": 0.142, "dopants": {"Ce": {"effective_coordination_number": 5.23, "oxygen_bond_angstrom": 2.245, "share_of_its_oxygens_on_Si": 0.48, "share_of_its_oxygens_on_Hf": 0.38}, "Eu": {"effective_coordination_number": 5.86, "oxygen_bond_angstrom": 2.308, "share_of_its_oxygens_on_Si": 0.25, "share_of_its_oxygens_on_Hf": 0.83}}, "Si_O_Si_bridges": 41, "oxygens_on_one_Si": 14, "O_O_bonds": 0}, "structure_from_the_learned_potentials": {"cell_angstrom": [10.5, 10.5, 29.0], "elements": "O O O Si O Si O Si O O O Si Si O Si O Si O O Si O O O Si Si O O O Si Si O Si O Si O Si O Si O Si O O Si O Si O O O O Si O O O O O O O O O O Si O Si O Si O O O O O Si O Hf Hf O Hf O O O O O O Hf O Hf Hf O Hf O Hf O O O O O Hf Hf Hf O O Hf O Hf O O O O Hf Hf O O O Hf O O O Hf O O Hf O O O Hf O O O O O O Hf O Hf O O O Hf O O Hf O O Hf O O O Ce O O O O O Ce O Ce O Ce Ce O O O Ce O O Eu Eu O", "tags": "11101001101000111110100100000011100101010110010010110101001111001000111022211212212212111122111211121212112121212212112221222121211121221212122111111111111111111111111", "positions_angstrom": [[2.87, 5.629, 9.838], [0.096, 3.175, 11.289], [4.631, 0.16, 9.667], [3.048, 6.274, 8.368], [5.804, 5.925, 9.87], [3.704, 4.766, 5.903], [3.866, 1.414, 7.413], [3.435, 0.004, 10.733], [8.324, 7.456, 11.977], [5.513, 8.206, 5.288], [6.524, 4.034, 11.813], [8.765, 9.824, 6.221], [5.03, 0.634, 8.23], [2.208, 0.648, 5.464], [9.222, 7.025, 13.294], [3.846, 9.327, 11.698], [5.675, 7.243, 8.944], [7.695, 9.874, 11.337], [8.422, 1.442, 9.8], [8.962, 6.721, 6.412], [3.097, 7.334, 12.986], [8.94, 5.704, 7.692], [10.147, 10.12, 5.376], [1.664, 7.708, 13.696], [7.987, 1.631, 8.207], [7.657, 6.452, 5.441], [0.04, 3.918, 8.849], [5.44, 9.821, 7.338], [5.764, 9.775, 5.732], [8.961, 4.293, 8.488], [9.729, 2.688, 14.346], [4.329, 8.434, 12.932], [0.582, 1.466, 9.057], [3.611, 1.467, 5.813], [2.461, 5.691, 5.3], [5.339, 4.192, 15.535], [8.666, 0.412, 7.41], [8.974, 0.19, 10.748], [1.766, 6.825, 7.547], [0.807, 10.372, 9.017], [6.324, 6.992, 7.485], [7.856, 4.315, 9.709], [3.408, 4.176, 10.345], [6.371, 1.542, 8.28], [6.106, 6.777, 5.88], [4.393, 9.168, 14.371], [8.414, 3.063, 7.558], [5.112, 5.533, 5.477], [2.09, 10.069, 9.954], [1.471, 6.856, 5.938], [6.513, 8.256, 9.881], [9.977, 9.785, 9.789], [4.819, 0.511, 5.136], [6.96, 7.651, 16.383], [8.879, 8.308, 6.817], [3.481, 1.349, 11.607], [3.632, 4.993, 7.523], [3.628, 3.132, 5.49], [0.325, 7.186, 12.948], [9.715, 0.822, 12.04], [7.076, 8.374, 11.431], [5.864, 8.045, 12.48], [1.202, 9.896, 5.883], [1.726, 8.403, 5.403], [6.299, 4.462, 10.277], [1.096, 9.805, 7.487], [4.09, 7.516, 8.566], [7.354, 10.024, 5.404], [4.926, 3.614, 9.869], [2.353, 3.102, 9.793], [0.762, 2.878, 9.846], [10.402, 6.494, 5.67], [4.178, 9.354, 23.43], [9.435, 9.349, 23.442], [5.325, 0.601, 23.864], [2.99, 9.482, 19.728], [1.672, 4.134, 20.177], [0.399, 2.349, 22.045], [6.935, 4.229, 15.734], [5.65, 5.853, 22.045], [5.321, 4.104, 23.859], [7.274, 2.235, 13.501], [4.174, 5.85, 23.429], [8.181, 2.349, 21.859], [5.801, 0.448, 18.317], [1.516, 0.601, 22.327], [7.017, 4.08, 20.255], [3.005, 5.821, 16.16], [1.765, 2.241, 18.125], [8.555, 5.894, 19.605], [0.402, 9.351, 22.047], [8.176, 5.853, 21.858], [1.676, 0.574, 20.183], [9.46, 4.028, 19.717], [7.064, 5.746, 18.13], [1.511, 7.6, 22.323], [5.766, 4.266, 18.715], [2.859, 2.332, 19.813], [7.015, 7.588, 20.104], [2.885, 0.606, 23.802], [0.402, 0.537, 18.112], [0.078, 7.595, 23.857], [2.968, 5.772, 19.764], [5.32, 7.601, 23.86], [1.813, 4.13, 16.0], [6.981, 0.606, 20.123], [8.139, 0.601, 23.82], [5.903, 7.568, 18.155], [4.175, 2.35, 23.432], [6.894, 0.38, 16.368], [2.924, 5.847, 21.84], [2.121, 5.729, 17.993], [1.512, 4.099, 22.325], [2.93, 9.362, 21.842], [6.688, 2.418, 18.226], [5.656, 9.354, 22.05], [8.352, 2.302, 19.606], [4.947, 2.756, 14.867], [2.881, 4.102, 23.798], [9.433, 2.347, 23.442], [0.396, 5.848, 22.042], [9.498, 2.176, 17.688], [8.136, 7.602, 23.815], [6.766, 4.102, 22.341], [0.078, 4.098, 23.859], [4.219, 0.918, 19.557], [2.928, 2.349, 21.841], [7.142, 9.319, 18.216], [2.882, 7.603, 23.792], [9.584, 9.523, 17.632], [8.521, 9.238, 19.733], [4.544, 4.128, 16.989], [9.43, 5.847, 23.441], [4.149, 7.431, 16.832], [8.135, 4.1, 23.815], [8.185, 9.359, 21.859], [8.193, 9.292, 16.221], [0.082, 0.598, 23.862], [2.238, 7.634, 20.197], [6.77, 0.602, 22.344], [4.794, 6.152, 19.129], [5.655, 2.351, 22.051], [6.765, 7.602, 22.342], [9.581, 7.586, 19.825], [4.195, 0.576, 16.828], [1.902, 9.55, 18.066], [8.772, 3.33, 12.472], [9.55, 0.581, 19.738], [2.405, 1.853, 14.018], [4.699, 9.121, 18.759], [4.542, 5.382, 14.832], [3.548, 4.177, 11.957], [4.761, 2.639, 12.664], [9.551, 5.726, 17.664], [3.141, 9.288, 16.127], [9.12, 0.187, 15.037], [2.852, 2.273, 16.004], [0.498, 0.761, 13.924], [4.156, 3.848, 19.773], [1.232, 0.65, 16.098], [1.574, 9.311, 13.969], [8.02, 2.04, 15.6], [1.838, 7.131, 15.231], [8.889, 5.471, 13.677], [0.476, 4.16, 18.046], [8.276, 5.974, 15.963], [8.909, 7.844, 14.693]]}, "structure_after_r2SCAN": {"cell_angstrom": [10.5, 10.5, 29.0], "elements": "O O O Si O Si O Si O O O Si Si O Si O Si O O Si O O O Si Si O O O Si Si O Si O Si O Si O Si O Si O O Si O Si O O O O Si O O O O O O O O O O Si O Si O Si O O O O O Si O Hf Hf O Hf O O O O O O Hf O Hf Hf O Hf O Hf O O O O O Hf Hf Hf O O Hf O Hf O O O O Hf Hf O O O Hf O O O Hf O O Hf O O O Hf O O O O O O Hf O Hf O O O Hf O O Hf O O Hf O O O Ce O O O O O Ce O Ce O Ce Ce O O O Ce O O Eu Eu O", "tags": "11101001101000111110100100000011100101010110010010110101001111001000111022211212212212111122111211121212112121212212112221222121211121221212122111111111111111111111111", "positions_angstrom": [[2.869, 5.604, 9.827], [0.105, 3.077, 11.248], [4.631, 0.108, 9.659], [3.048, 6.274, 8.368], [5.816, 5.936, 9.872], [3.704, 4.766, 5.903], [3.866, 1.414, 7.413], [3.454, 0.006, 10.758], [8.251, 7.229, 11.885], [5.513, 8.206, 5.288], [6.574, 4.08, 11.82], [8.765, 9.824, 6.221], [5.03, 0.634, 8.23], [2.208, 0.648, 5.464], [9.174, 6.681, 13.138], [3.749, 9.309, 11.752], [5.67, 7.242, 8.927], [7.758, 9.719, 11.356], [8.386, 1.376, 9.81], [8.962, 6.721, 6.412], [3.068, 7.083, 12.733], [8.94, 5.704, 7.692], [10.147, 10.12, 5.376], [1.64, 7.238, 13.53], [7.987, 1.631, 8.207], [7.657, 6.452, 5.441], [0.04, 3.918, 8.849], [5.44, 9.821, 7.338], [5.764, 9.775, 5.732], [8.961, 4.293, 8.488], [9.413, 2.255, 14.387], [4.255, 8.235, 12.826], [0.544, 1.458, 8.994], [3.611, 1.467, 5.813], [2.461, 5.691, 5.3], [5.206, 3.486, 15.451], [8.666, 0.412, 7.41], [8.959, 0.089, 10.693], [1.766, 6.825, 7.547], [0.817, 10.37, 9.004], [6.324, 6.992, 7.485], [7.857, 4.294, 9.697], [3.408, 4.142, 10.322], [6.371, 1.542, 8.28], [6.106, 6.777, 5.88], [4.321, 8.749, 14.352], [8.414, 3.063, 7.558], [5.112, 5.533, 5.477], [2.082, 10.137, 9.981], [1.471, 6.856, 5.938], [6.534, 8.266, 9.816], [9.988, 9.731, 9.739], [4.819, 0.511, 5.136], [6.847, 7.032, 16.231], [8.879, 8.308, 6.817], [3.601, 1.36, 11.604], [3.632, 4.993, 7.523], [3.628, 3.132, 5.49], [0.267, 6.848, 12.744], [9.701, 0.726, 11.975], [7.067, 8.249, 11.373], [5.8, 7.926, 12.345], [1.202, 9.896, 5.883], [1.726, 8.403, 5.403], [6.322, 4.48, 10.282], [1.096, 9.805, 7.487], [4.09, 7.516, 8.566], [7.354, 10.024, 5.404], [4.956, 3.616, 9.879], [2.371, 3.065, 9.733], [0.778, 2.849, 9.8], [10.402, 6.494, 5.67], [4.046, 8.667, 23.25], [9.303, 8.662, 23.262], [5.193, -0.086, 23.684], [2.827, 8.801, 19.563], [1.532, 3.449, 19.999], [0.267, 1.662, 21.866], [6.796, 3.67, 15.578], [5.519, 5.166, 21.865], [5.189, 3.417, 23.679], [7.081, 1.893, 13.173], [4.042, 5.163, 23.249], [8.049, 1.662, 21.679], [5.63, -0.217, 18.198], [1.384, -0.086, 22.148], [6.858, 3.4, 20.094], [2.885, 5.126, 15.979], [1.653, 1.556, 17.976], [8.4, 5.263, 19.462], [0.27, 8.664, 21.867], [8.044, 5.166, 21.678], [1.524, -0.107, 20.013], [9.272, 3.376, 19.574], [6.921, 5.091, 17.972], [1.379, 6.913, 22.144], [5.628, 3.626, 18.59], [2.732, 1.643, 19.653], [6.861, 6.913, 19.933], [2.753, -0.081, 23.623], [0.239, -0.099, 18.013], [-0.054, 6.908, 23.677], [2.823, 5.091, 19.589], [5.189, 6.914, 23.681], [1.696, 3.461, 15.835], [6.828, -0.065, 19.954], [8.007, -0.086, 23.641], [5.757, 6.89, 17.998], [4.044, 1.663, 23.252], [6.643, -0.272, 16.257], [2.792, 5.16, 21.66], [2.016, 5.089, 17.798], [1.38, 3.412, 22.145], [2.798, 8.675, 21.662], [6.493, 1.765, 18.064], [5.524, 8.667, 21.87], [8.194, 1.642, 19.439], [4.973, 1.99, 14.845], [2.749, 3.415, 23.618], [9.301, 1.66, 23.262], [0.264, 5.161, 21.862], [9.313, 1.502, 17.589], [8.004, 6.914, 23.635], [6.634, 3.414, 22.161], [-0.054, 3.411, 23.68], [4.062, 0.19, 19.451], [2.796, 1.662, 21.661], [6.958, 8.656, 18.085], [2.75, 6.916, 23.613], [9.403, 8.922, 17.484], [8.358, 8.595, 19.587], [4.382, 3.541, 16.858], [9.298, 5.16, 23.261], [4.077, 6.677, 16.597], [8.003, 3.413, 23.635], [8.053, 8.672, 21.679], [7.999, 8.713, 16.11], [-0.05, -0.089, 23.682], [2.098, 6.947, 20.017], [6.638, -0.085, 22.164], [4.652, 5.495, 18.993], [5.523, 1.664, 21.871], [6.634, 6.915, 22.162], [9.412, 6.954, 19.685], [3.977, -0.039, 16.754], [1.726, 8.89, 17.912], [8.782, 3.034, 12.414], [9.391, -0.078, 19.627], [2.022, 1.263, 13.907], [4.473, 8.431, 18.471], [4.359, 4.502, 14.544], [3.52, 4.124, 11.925], [4.903, 2.676, 12.598], [9.428, 5.154, 17.573], [3.012, 8.607, 16.061], [8.794, -0.363, 14.863], [2.716, 1.603, 15.852], [0.244, 0.181, 13.935], [3.996, 3.164, 19.567], [0.992, 0.074, 16.016], [1.511, 8.766, 14.06], [7.642, 1.439, 15.391], [1.817, 6.414, 14.938], [8.879, 5.104, 13.452], [0.314, 3.485, 17.902], [8.226, 5.389, 15.8], [8.85, 7.396, 14.581]]}, "run_times": ["melt and quench of 2 cells with the learned potential PET-MAD, 64 runs (167 atoms): 2,068 to 5,262 s each on 4 vCPUs (AMD EPYC, Intel Xeon).", "r²SCAN relaxation in VASP, 128 runs (167 atoms): 1,281 to 13,931 s each on 16 vCPUs (AMD EPYC, Intel Xeon).", "HSE06 single point in VASP, 4 runs (167 atoms): 1,666 to 3,541 s each on 16 vCPUs (AMD EPYC, Intel Xeon)."]}